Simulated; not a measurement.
{"defect": "a regular Hf atom, as a place where a carrier may trap itself", "place": "0.6 Å into the amorphous HfO₂ from interface 1, amorphous InGaZn₄O₇ under amorphous HfO₂", "stack": "amorphous HfO₂ on amorphous InGaZn₄O₇", "series": ["regular sites of one stack as traps, in a stack of amorphous HfO₂ on amorphous InGaZn₄O₇"], "model": "The clean cell has 263 atoms and is 11.0 × 11.0 Å in the plane. It repeats 14 Å of amorphous InGaZn₄O₇ and 12 Å of amorphous HfO₂, with no vacuum. The periodic stack has 14 Å of amorphous InGaZn₄O₇ and 12 Å of amorphous HfO₂, with two abrupt interfaces and no hydrogen. Both glasses were melted and quenched together, with walls to keep their cations from mixing, on the learned potential NEP89, and then annealed on the learned potential PET-MAD, while a restraint kept the layers from polarising along the normal. This one was chosen from 10 that r²SCAN relaxed, by their energies, gaps, built-in fields and odd coordinations. r²SCAN aged it by keeping whichever of 560 local disturbances lowered it, and relaxed its atoms and its period at a fixed area. It is one model of many possible local structures.", "method": "Plane-wave PAW DFT in our DFT code, with waves that fade out about a cutoff of 510 eV and end at 561, the one k-point (¼, ¼, ¼) and 0.01 eV of Gaussian smearing. The meta-GGA r²SCAN and the screened hybrid HSE06 each relaxed all the atoms, at a fixed lattice. The learned potential PET-MAD, which knows no charge, relaxed 32 starts near this site and proposed 2 forms. Rough neutral single points, and then the relaxed states' orbitals, suggested which charges could be stable with the Fermi level between about 0.0 and 4.1 eV on HSE06's scale below. No charge past ±4 was tried, nor past ±2 in a cell that differs from the clean one only by an O atom or an added H. r²SCAN relaxed the likeliest forms, and some that were built by rule, with the charge 0 or −1. In each charge that it held, it also relaxed any new form among the lowest two that another learned potential found from those forms and 32 or more distortions. That search had two rounds, whose starts and forms are counted together, repeats included. The second had more and other distortions, and handed up to twice as many forms to r²SCAN. HSE06 relaxed the lowest of them and further starts, with the charge 0 or −1. Each charge's lowest state was then solved again, in every functional, with a free spin and a search for lower electronic states. A charge counts only if it stays at the defect. Its periodic images are removed by this study's own solution of Komsa and Pasquarello's model, with a Gaussian charge and a fitted dipole between layers of calculated permittivity, lined up at the far atoms. As a check, HSE06 relaxed each state again in a cell of twice the area, without that search. A layer's band edges are calculated apart, in the same functional on a k-mesh, and lined up by the potential at its inner atoms. They are the bulk material's, and lack a thin layer's confinement, though a monolayer's are those of the lone sheet. A crystal's have r²SCAN's shift from spin–orbit coupling, which nothing else has, and a glass's lie in the tails of its bands. No energy has vibrations or temperature.", "known_errors": "Against 10 measured levels of dangling bonds at Si and SiC under SiO₂, HSE06 was 0.58 eV off on average (28% of the gap). That failed our check, as it did no better between like cases than predicting no change. On Si its +1/0 levels were on average 0.31 eV too low (28%), and its 0/−1 levels 0.13 eV too high (12%). On SiC those of a C adatom over a second-layer C, which may not be the measured centre, were 2.01 eV too high (62%). Against 46 measured levels of main-group defects in bulk crystals, placed in the middle of such stacks' channels, HSE06 gave a value for 43, and was 0.13 eV off on average (7% of the gap). That missed our marks, but beat predicting no change between like cases. Against 24 measured levels of transition metals placed likewise, HSE06 was 0.18 eV off on average (13% of the gap). That passed our check. Against 9 measured levels in insulators, which are less surely assigned, HSE06 gave a value for 7, and was 0.54 eV off on average (8% of the insulator's calculated gap), mostly too low. That missed our marks, but beat predicting no change between like cases. Against 36 measured valence offsets at insulators, HSE06 was 0.73 eV off on average (36% of their size), mostly too low. That missed our marks, but beat predicting no change between like cases. HSE06's isotropic hyperfine couplings were a median of 22% from 9 measured ones. That missed our marks, but beat predicting no change between like cases. A 4×4 k-mesh moved r²SCAN's formation energies of seven defects by up to 0.03 eV (about 1%) in a stack on Si that is 12 Å wide, and a Si vacancy's by 0.18 eV (about 5%) in one of 11 Å. The search for forms had one round unless the method says two, and it can miss a lower one, above all in a glass. After one round, a harder search put some charge over 0.1 eV lower in r²SCAN in 18 of 70 random defects, by 0.55 eV on average (19% of those formation energies) and up to 1.3. After two, a third round did so in 8 of 50 others, by 0.47 eV on average (23% of those formation energies) and up to 1.0. A state with fewer than two unpaired electrons had our DFT code's light search for lower electronic states, and its standard one lowered none of 180 such states. In 139 defects, VASP's r²SCAN levels on the same structures differed by 0.02 eV on average (0.8% of the first layer's HSE06 gap).", "notes": ["The clean stack has this site as it stands, so the formation energies are only those of charging or reshaping it.", "None of the other charges that were tried gave HSE06 a deep level in that range. This cell can't show a shallow level.", "The defect may have further levels in its own layer's wider gap, since a charge whose orbital lies in the bands of amorphous InGaZn₄O₇ can't be kept on it here.", "In HSE06 the valence band of amorphous HfO₂ reaches into the gap of amorphous InGaZn₄O₇, to 0.28 eV, so a level or a Fermi level under that lies in that band."], "conventions": "Edges, levels and orbitals count from each functional's own valence edge of amorphous InGaZn₄O₇, where that layer comes nearest to the defect. A formation energy has the Fermi level there. Atoms keep their numbers in the clean stack. The near atoms' places count from the defect's centre, with z across the layers. Each is at its periodic image nearest that, so a bond may cross the cell's edge. An IAO charge is an atom's charge in our DFT code's intrinsic atomic orbitals.", "the_site_in_the_clean_stack_in_HSE06": {"atoms": [{"atom": "Hf175", "bonds_angstrom": ["O 1.939", "O 1.977", "O 2.015", "O 2.046", "O 2.187"], "iao_charge": 1.47}]}, "band_edges_eV": {"HSE06": {"amorphous InGaZn₄O₇": {"valence": 0.0, "conduction": 2.47}, "amorphous HfO₂": {"valence": 0.28, "conduction": 5.83}}, "HISS": {"amorphous InGaZn₄O₇": {"valence": 0.0, "conduction": 3.4}, "amorphous HfO₂": {"valence": 0.32, "conduction": 6.68}}, "TASK": {"amorphous InGaZn₄O₇": {"valence": 0.0, "conduction": 2.25}, "amorphous HfO₂": {"valence": 0.1, "conduction": 5.41}}, "r²SCAN": {"amorphous InGaZn₄O₇": {"valence": 0.0, "conduction": 1.32}, "amorphous HfO₂": {"valence": 0.14, "conduction": 4.58}}}, "lowest held charges as the Fermi level rises through the gap of amorphous InGaZn₄O₇": {"HSE06": ["0"], "HISS": ["0"], "TASK": ["0"], "r²SCAN": ["0"]}, "charge_states": [{"charge": "0", "formation_energy_eV": {"HSE06": 0.0, "HISS": 0.0, "r²SCAN": 0.0}, "in_HSE06": {"net_spin_moment_mu_B": 0, "atoms": [{"atom": "Hf175", "bonds_angstrom": {"O210": 1.939, "O243": 1.977, "O236": 2.014, "O195": 2.046, "O220": 2.187}, "iao_charge": 1.47, "iao_charge_in_the_clean_stack": 1.47}], "largest_move_of_a_host_atom_angstrom": {"within 5 Å": 0.0, "beyond": 0.02}, "included_correction_for_periodic_images_eV": 0.0, "near_atoms_angstrom": {"Hf175": [0.0, 0.0, 0.0], "O210": [-0.16, -1.83, 0.61], "O243": [1.82, 0.51, -0.58], "O236": [-1.21, 1.58, -0.34], "O195": [0.69, 0.62, 1.82], "O220": [-0.11, -0.85, -2.01], "Zn36": [1.62, -0.02, -2.58], "O131": [-2.83, -1.16, 0.2], "Zn37": [-0.09, -2.83, -1.29], "Zn24": [-0.58, 2.76, -1.91], "O190": [2.59, -1.75, -1.52], "Zn35": [-1.37, -0.06, -3.21], "Hf158": [-0.23, -0.39, 3.53], "Zn29": [2.35, 2.42, -1.35], "Hf150": [2.25, 1.94, 2.14], "O68": [1.17, 1.91, -2.9], "O191": [1.97, 3.07, 0.46]}}, "change of HSE06's formation energy in a cell of twice the area, eV": 0.0}], "charges_tried_and_not_held": {"HSE06": {"−1": "an electron lay in the stack's own empty states, wholly or in part"}, "r²SCAN": {"−1": "an electron lay in the stack's own empty states, wholly or in part"}}, "run_times": ["r²SCAN relaxation in our DFT code, 3 runs (263 atoms): 108 to 386 s each on 16 vCPUs (AMD EPYC, Intel Xeon).", "search of the defect's forms with the learned potential PET-MAD, 2 runs (263 atoms): 120 to 192 s each on 16 vCPUs (AMD EPYC, Intel Xeon).", "r²SCAN single point with a search for lower states in our DFT code, 2 runs (263 atoms): 173 to 276 s each on 32 vCPUs (AMD EPYC).", "r²SCAN rough single points on the proposed forms in our DFT code, 2 runs (263 atoms): 66 to 68 s each on 16 vCPUs (AMD EPYC).", "relaxations with a learned potential, and not DFT, 2 runs (263 atoms): 5 to 21 s each on one shared H100.", "HSE06 relaxation in our DFT code, 2 runs (263 to 526 atoms): 42 to 44 s each on one H200.", "HSE06 single point with a search for lower states in our DFT code (263 atoms): 1,211 s on 32 vCPUs (AMD EPYC).", "HSE06 relaxation in our DFT code, 3 runs (263 to 526 atoms): 25 to 50 s each on one H100.", "HSE06 single point with a search for lower states in our DFT code (263 atoms): 64 s on one H100.", "HISS single point with a search for lower states in our DFT code (263 atoms): 91 s on one H100.", "HISS single point with a search for lower states in our DFT code (263 atoms): 1,617 s on 32 vCPUs (AMD EPYC).", "TASK single point with a search for lower states in our DFT code (263 atoms): 19 s on one H100.", "TASK single point with a search for lower states in our DFT code (263 atoms): 174 s on 32 vCPUs (AMD EPYC)."]}